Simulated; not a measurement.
{"formula": "Y3Mg2RhIr2In", "space_group": "Amm2", "property": "surface energy and work function", "of": {"face": "(0 1 0)", "terminations": ["Ir, with Y at 0.46 Å beneath it as cut", "Mg, with YRhIn at 1.56 Å beneath it as cut"]}, "method": {"name": "r²SCAN on a slab", "program": "dft", "known_error": "In our r²SCAN tests, work functions were 0.2 eV too low on average and up to 0.7 (37 faces of 16 crystals), and five elements' mean surface energies within 21% of measurement; compounds' are untested."}, "notes": ["The surface stress is rough: in our test on one face of a metal, it went from 0.8 to 1.9 N/m with the mesh and the thickness.", "The cut breaks 13.6 Y–Mg (3.21 to 3.32 Å), 6.8 Mg–Ir (2.80 to 2.81 Å), 6.8 Y–In (3.29 Å), 6.8 Y–Ir (2.99 Å), 3.4 Ir–In (2.85 Å) and 3.4 Y–Rh (3.02 Å) bonds per nm², for the two new faces together.", "The slab's two sides differ, so its energy and stress are their means, and any pair of numbers is in the order of the terminations.", "The slab is bare and stoichiometric. A learned potential (PET-OMat) chose its cut and starting positions, from which r²SCAN relaxed it, with its middle held. A reconstruction may have been missed, and no other thickness was tried.", "The values leave out spin–orbit coupling."], "structure": {"cell": {"a": 3.998, "b": 12.688, "c": 7.356}, "sites": [["Y", "2a", 0, 0, 0], ["Y", "4d", 0, 0.2049, 0.3776], ["Mg", "4e", 0.5, 0.1231, 0.7096], ["Rh", "2a", 0, 0, 0.5874], ["Ir", "4e", 0.5, 0.1683, 0.0824], ["In", "2b", 0.5, 0, 0.3387]], "relaxed_in": "r²SCAN", "starting_structure": "a calculated one from the Open Quantum Materials Database", "slab": {"atoms": 18, "thickness_A": 12.7, "surface_cell": {"a": 4.0, "b": 7.36, "gamma": 90.0}}}, "values": {"mean_surface_energy_J_per_m2": 1.28, "work_function_eV": [3.55, 3.36], "mean_tensile_surface_stress_averaged_over_directions_N_per_m": 1.5, "outer_atoms_move_out_from_slab_middle_A": [{"Ir": -0.28}, {"Mg": 0.05}]}, "ground_state": {"method": "r²SCAN", "program": "dft", "energy_above_hull_meV_per_atom": 24, "magnetic_order": "none"}, "notes_on_the_results": {"notes": ["Another cut of this face gives 1.28 J/m², as the mean of its two sides.", "Another cut of this face gives 1.33 J/m²."]}, "run_times": {"this_property": ["The learned potential PET-OMat, first guess at the structure, which DFT may not use (9 atoms): 11 s on 4 vCPUs (AMD EPYC).", "The learned potential PET-OMat, screening and relaxations of candidate slabs, 4 runs (at most 112 atoms): from 42 s (1 face) to 3.2 min (12 faces) on 16 vCPUs, summing to 5.4 min.", "r²SCAN relaxation in a fixed cell, 7 runs (cell with vacuum): from 18 s (18 atoms, 50 k-points, 4 steps) to 4.6 min (54 atoms, 20 k-points, 6 steps) on 16 vCPUs, summing to 8.7 min.", "r²SCAN single point, 12 runs: from 22 s (9 atoms, 1,232 k-points) to 4.6 min (54 atoms, 42 k-points, cell with vacuum) on 16 vCPUs, summing to 13 min.", "Together these used 7.3 vCPU-hours.", "These runs were for 7 cuts of its faces together."]}}